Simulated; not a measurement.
{"formula": "CsHBrF", "space_group": "Pm", "property": "electric field gradients and quadrupole couplings", "method": {"name": "r²SCAN+rVV10", "program": "dft", "known_error": "In our tests on 74 crystals, 83 quadrupole couplings of various elements lay typically 10% from the measured ones, and within 25% four times in five, though small ones can be far off."}, "notes": ["The gradients are for atoms at rest. Vzz is the tensor's principal value of largest size. A coupling is the size of eQVzz/h, for the isotope's tabulated quadrupole moment Q (Stone, IAEA, INDC(NDS)-0833, 2021).", "Our tests had no ²H.", "The remaining notes are on the crystal's structure and ground state.", "The gap of a halide in r²SCAN+rVV10 is typically 25 to 35% too narrow, by our tests."], "caution": "The crystal's structure or ground state is in some doubt; see the notes after the results.", "structure": {"cell": {"a": 5.768, "b": 4.194, "c": 4.34, "beta": 107.52}, "sites": [["Cs", "1a", 0, 0, 0], ["H", "1b", 0.3433, 0.5, 0.5489], ["Br", "1b", 0.6054, 0.5, 0.3462], ["F", "1b", 0.1848, 0.5, 0.5913]], "relaxed_in": "r²SCAN+rVV10", "starting_structure": "a calculated one from the Alexandria database"}, "values": {"sites": {"Cs": {"Vzz_1e21_V_per_m2": -1.92, "asymmetry": 0.7, "isotope": "133Cs", "quadrupole_coupling_size_MHz": 0.159, "highest_NQR_line_MHz": 0.032}, "H": {"Vzz_1e21_V_per_m2": 2.62, "asymmetry": 0.01, "isotope": "2H", "quadrupole_coupling_size_MHz": 0.181, "highest_NQR_line_MHz": 0.136}, "Br": {"Vzz_1e21_V_per_m2": 11.3, "asymmetry": 0.0, "Vzz_axis": "towards a neighbouring H", "isotope": "79Br", "quadrupole_coupling_size_MHz": 84.3, "highest_NQR_line_MHz": 42.1}, "F": {"Vzz_1e21_V_per_m2": 19.0, "asymmetry": 0.07}}}, "ground_state": {"method": "r²SCAN+rVV10", "program": "dft", "energy_above_hull_meV_per_atom": 19, "magnetic_order": "none"}, "notes_on_the_results": {"notes": ["By Löwdin's projections, Br's p orbital along the axis of Vzz holds 1.74 electrons, and the two across it 1.86 each on average. These counts move charge from anions to cations, so they compare only between sites with like neighbours, and to about 0.03 electron. In our tests an imbalance of under 0.2 electron followed the gradient poorly.", "The remaining notes are on the crystal's structure and ground state.", "The crystal's relaxation moved far from the starting structure.", "The crystal's strongest bonds, judged by their lengths, formed layers before its relaxation, and now form a three-dimensional network."]}, "run_times": {"this_property": ["r²SCAN+rVV10 single point with electric field gradients (4 atoms, 420 k-points): 12 s on 4 vCPUs (Intel Xeon).", "r²SCAN+rVV10 single point (4 atoms, 420 k-points): 29 s on 4 vCPUs (Intel Xeon).", "Together these used 2.7 vCPU-minutes."]}}